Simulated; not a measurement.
{"formula": "C18H14BrN3O2", "space_group": "P-1", "property": "band gap", "method": {"name": "HSE06, without phonons or spin–orbit coupling, but for the values that name the coupling", "program": "dft", "known_error": ""}, "notes": ["Coordinates of k are in the reciprocal axes of the conventional cell."], "values": {"band_gap_eV": 2.34, "gap_type": "indirect, but nearly direct", "valence_top_at": "zone-boundary point k = (0, 0, 0.5)", "conduction_bottom_at": "zone-boundary point k = (0.5, 0.5, 0.5)", "least_direct_gap_eV": 2.36, "least_direct_gap_at": "Γ", "band_gap_with_spin_orbit_eV": 2.34}, "structure": {"cell": {"a": 8.092, "b": 10.317, "c": 10.649, "alpha": 61.93, "beta": 79.14, "gamma": 71.66}, "sites": [["C", "2i", 0.0128, 0.0217, 0.2429], ["C", "2i", 0.0414, 0.5501, 0.6478], ["C", "2i", 0.0945, 0.3977, 0.745], ["C", "2i", 0.1143, 0.7443, 0.3928], ["C", "2i", 0.1314, 0.6006, 0.5161], ["C", "2i", 0.1298, 0.863, 0.7223], ["C", "2i", 0.1875, 0.9547, 0.5693], ["C", "2i", 0.2363, 0.2999, 0.71], ["C", "2i", 0.2306, 0.4688, 0.0169], ["C", "2i", 0.247, 0.7233, 0.2822], ["C", "2i", 0.25, 0.3124, 0.0785], ["C", "2i", 0.2725, 0.4972, 0.4827], ["C", "2i", 0.3047, 0.5296, 0.0772], ["C", "2i", 0.3286, 0.3457, 0.5785], ["C", "2i", 0.3418, 0.2174, 0.2014], ["C", "2i", 0.3968, 0.4345, 0.2011], ["C", "2i", 0.4133, 0.2788, 0.2632], ["C", "2i", 0.4733, 0.5016, 0.2681], ["H", "2i", 0.0077, 0.992, 0.8477], ["H", "2i", 0.0245, 0.3556, 0.847], ["H", "2i", 0.0691, 0.3728, 0.3267], ["H", "2i", 0.0841, 0.772, 0.727], ["H", "2i", 0.1428, 0.0369, 0.2312], ["H", "2i", 0.1591, 0.5422, 0.9206], ["H", "2i", 0.1955, 0.2647, 0.0294], ["H", "2i", 0.2415, 0.8129, 0.7891], ["H", "2i", 0.2936, 0.6508, 0.0287], ["H", "2i", 0.3574, 0.0957, 0.252], ["H", "2i", 0.438, 0.2665, 0.5544], ["H", "2i", 0.4267, 0.5855, 0.6583], ["H", "2i", 0.4823, 0.2047, 0.3605], ["H", "2i", 0.4686, 0.4089, 0.8133], ["O", "2i", 0.2734, 0.8148, 0.1603], ["O", "2i", 0.2938, 0.9026, 0.4954], ["N", "2i", 0.0087, 0.8768, 0.3753], ["N", "2i", 0.1033, 0.1066, 0.5216], ["N", "2i", 0.3399, 0.5723, 0.3458], ["Br", "2i", 0.3073, 0.0955, 0.8495]], "relaxed_in": "r²SCAN+rVV10", "starting_structure": "a measured one from the Crystallography Open Database"}, "ground_state": {"method": "r²SCAN+rVV10", "program": "dft", "energy_above_hull_meV_per_atom": 266, "band_gap_eV": 1.75, "magnetic_order": "none"}, "notes_on_the_results": {"notes": ["Spin–orbit coupling doesn't change the gap in r²SCAN on this structure, and so is taken not to change HSE06's."]}, "run_times": {"this_property": ["HSE06 single point with band energies (76 atoms, 12 k-points, bands at 6 k-points): 91 s on 32 vCPUs (Intel Xeon).", "r²SCAN single point, 2 runs (76 atoms): 11 s (18 k-points) and 25 s (60 k-points) on 16 vCPUs (Intel Xeon).", "r²SCAN single point with band energies, 3 runs (76 atoms, 18 k-points): from 13 s (bands at 39 k-points) to 37 s (bands at 69 k-points) on 16 vCPUs, summing to 82 s.", "r²SCAN+SOC single point with band energies (76 atoms, 18 k-points, with a search for the band edges over many further k-points): 60 s on 16 vCPUs (Intel Xeon).", "Together these used 96 vCPU-minutes.", "Of these, the runs added for a study of the band edges with spin–orbit coupling (methods run: r²SCAN, r²SCAN+SOC) used 47 vCPU-minutes.", "A calculation may also rest on runs that weren't added for it."]}}